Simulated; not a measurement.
{"formula": "MnPd2Pt9", "space_group": "P4/mmm", "property": "magnetocrystalline anisotropy and orbital moments", "method": {"name": "r²SCAN with spin–orbit coupling, in the projected form, by second variation, summed by tetrahedra", "program": "dft", "known_error": "On 20 ferromagnetic metals in our tests, given their measured structures and orders, it had the measured easy direction for 16 and the anisotropy constant within a factor of two for 10, but another order can reverse its sign. r²SCAN has no unique form for spins that can tilt. On 60 random magnets with small cells, in the DFT code but with smearing, older PAW data and coarser k-meshes, the spin–orbit part in its multicollinear form, which we trust less, differed from the projected form's by a median of 21%, and had the other sign for 6. In the projected form, second variation came within 10% of self-consistent runs for 56 of the 58 of those that had both."}, "notes": ["The anisotropy field is 2K/M, the magnetic hardness is √(K/μ₀M²), and the bound on the energy product is for a coercivity as large as that field.", "With so heavy an element, second variation can be a third off a self-consistent result.", "The anisotropy is for 0 K, and includes the dipolar energy. We haven't tested the orbital moments against measurements.", "An element's sites are numbered as they come in the structure.", "The remaining notes are on the crystal's structure and ground state.", "r²SCAN can give a metal moments that are too large, or that the real one lacks, and can choose the wrong order."], "structure": {"cell": {"a": 3.912, "c": 11.842}, "sites": [["Mn", "1a", 0, 0, 0], ["Pd", "2g", 0, 0, 0.3336], ["Pt", "1c", 0.5, 0.5, 0], ["Pt", "2e", 0, 0.5, 0.5], ["Pt", "2h", 0.5, 0.5, 0.3308], ["Pt", "4i", 0, 0.5, 0.1634]], "relaxed_in": "r²SCAN", "starting_structure": "a calculated one from the Alexandria database"}, "values": {"anisotropy_constant_MJ_per_m3": 0.89, "anisotropy_energy_meV_per_magnetic_atom": 1.0, "easy_axis": "c", "direction_is_clear_of_the_k_point_error": true, "anisotropy_field_T": 6.3, "magnetic_hardness_parameter": 2.96, "bound_on_the_energy_product_kJ_per_m3": 25, "spin_magnetisation_T": 0.36, "orbital_moments_μB": {"spins along c": {"Mn": 0.029, "Pd": -0.006, "Pt1": 0.033, "Pt2": 0.013, "Pt3": 0.025, "Pt4": 0.022}, "spins along [110]": {"Mn": 0.035, "Pd": -0.001, "Pt1": 0.031, "Pt2": 0.008, "Pt3": 0.018, "Pt4": 0.023}}}, "ground_state": {"method": "r²SCAN", "program": "dft", "energy_above_hull_meV_per_atom": 0, "magnetic_order": "ferromagnetic"}, "notes_on_the_results": {"notes": ["Spin–orbit coupling is added to the collinear state by second variation. In r²SCAN the spin moments within atomic spheres are Mn 4.09, Pd 0.08, Pt1 0.26, Pt2 0.05, Pt3 0.10, Pt4 0.19 μB.", "The easy axis is c. Spins at right angles to it, along [110], cost 1.01 meV per magnetic atom more, so K = 0.89 MJ/m³, to within about 0.07 from the k-points and how they are summed.", "In meV per magnetic atom, the energy along [110] less that along c is made of +0.96 from spin–orbit coupling in second variation with smearing, +0.13 from removing the smearing and −0.08 from the dipolar fields between the atoms (without a sample's shape). Half the change in each element's spin–orbit energy is Mn −0.05, Pd −0.02, Pt +0.49. That splits what two elements cause together equally between them, and would add up to the first part if second order were exact. Here the shares add up to +0.43, which is far from it, so they are at best a rough guide to which element causes the anisotropy.", "Orbital moments are means over a site's atoms, projected on orthogonalised (Löwdin) atomic orbitals, in second variation, and positive where parallel to the atom's spin.", "The dipolar part is summed over the spin density of the run without spin–orbit coupling. It leaves out each atom's field on itself, taking an atom to be all the points that lie nearest to it.", "In its projected form, r²SCAN sees the spin density only along the direction that is being tested, so a tilt of the spins away from that direction has no exchange field.", "By the DFT code's own check, second variation's spin–orbit part may be off even in sign, through terms of higher order in the coupling or too coarse a k-mesh.", "The finest k-mesh has 5,400 points. The directions' energies are summed on it by tetrahedra, which have no smearing but converge more slowly with the k-mesh. The density, the spin and orbital moments and the elements' shares have a Gaussian smearing of 0.1 eV. The PAW data and the cutoff, of 627 eV, are the defaults of the DFT code."]}, "run_times": {"this_property": ["r²SCAN single point (12 atoms, 200 k-points, spin-polarised): 56 s on 4 vCPUs (Intel Xeon).", "NumPy and SciPy, dipolar sum over the spin density: 8 s on 4 vCPUs (Intel Xeon).", "r²SCAN single point with force-theorem magnetic anisotropy, continued from the converged state, 2 runs (12 atoms, 200 k-points, spin-polarised): 5.7 min (1,600-point k-mesh for the non-self-consistent bands) and 11 min (5,400-point k-mesh for the non-self-consistent bands) on 4 vCPUs (Intel Xeon).", "Together these used 73 vCPU-minutes."]}}